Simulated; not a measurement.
{"formula": "GeTe", "space_group": "Fm-3m", "property": "barrier to an ion's migration", "of": {"ion": "Ge", "charge": 2, "mechanism": "vacancy", "path": "the easiest"}, "method": {"name": "a search for hops in the learned potential PET-MAD, which gave no path to be calculated in r²SCAN+rVV10", "program": "UPET 0.3.1 and ASE 3.30", "known_error": "For doubly charged ions in crystals without moments we have compared only four barriers with measurements, which plain r²SCAN missed by 0.1 to 0.3 eV, three of them too low."}, "notes": ["Within one search, any second potential only recalculates the energies, with no atom moved, and its figures aren't given here.", "The values leave out spin–orbit coupling.", "The remaining notes are on the crystal's structure and ground state.", "A real form can lie above another if it is made at high pressure or temperature. DFT can also misrank two forms, as r²SCAN puts rutile above anatase, and hcp Co above bcc.", "With spin–orbit coupling a gap in r²SCAN+rVV10 is usually too narrow, so it needn't be nearer the real one than the gap without."], "caution": "The crystal's structure or ground state is in some doubt; see the notes after the results.", "structure": {"cell": {"a": 5.945}, "sites": [["Ge", "4a", 0, 0, 0], ["Te", "4b", 0.5, 0.5, 0.5]], "relaxed_in": "r²SCAN+rVV10", "starting_structure": "a calculated one from the Materials Project"}, "values": {"barrier_eV": null}, "ground_state": {"method": "r²SCAN+rVV10", "program": "dft", "energy_above_hull_meV_per_atom": 49, "magnetic_order": "none"}, "notes_on_the_results": {"notes": ["No barrier is given, since the perfect crystal is unstable in the learned potential PET-MAD: relaxed from small random shifts, its atoms end up to 0.1 Å from their sites, and its energy falls by 12 meV per atom, which is too far for the search to follow hops between those sites. That rests on structures that the potential relaxed and DFT didn't.", "The remaining notes are on the crystal's structure and ground state.", "The crystal lies 49 meV per atom above another structure of this formula, one from Alexandria in space group R-3m, whose strongest bonds, judged by their lengths, form layers.", "In r²SCAN+rVV10, a gap as narrow as this crystal's is often half the real one, or less."]}, "run_times": {"this_property": ["The learned potential PET-MAD, relaxations and nudged elastic bands for a vacancy's hops, unfinished (53 atoms): 34 s on 16 vCPUs (Intel Xeon)."]}}